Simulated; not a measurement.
{"formula": "Rb2NaYF6", "space_group": "Fm-3m", "property": "surface energy and band edges", "of": {"face": "(1 1 0)", "termination": "half a plane of F, with Rb2NaYF2 at 1.53 Å beneath it as cut"}, "method": {"name": "r²SCAN on a slab, with HSE06 for the band edges that are marked so", "program": "dft", "known_error": "In our tests on ten faces, ionisation energies were on average 0.4 eV off in HSE06 and 0.8 in r²SCAN, and up to 1.1 and 1.7 too low (MgO), and seven faces' affinities 0.3 and 0.4 eV off on average, and up to 0.9 and 1.2; the surface energy is untested."}, "notes": ["The band edges are the crystal's own, and leave out the face's states in the gap.", "The cut leaves half of one plane on each side, and a face that ends in a whole plane can have very different values.", "The cut breaks 21.8 Rb–F (3.12 Å) and 7.3 Na–F (2.25 Å) bonds per nm², for the two new faces together.", "The slab is bare and stoichiometric. A learned potential (PET-OMat) chose its cut and starting positions, from which r²SCAN relaxed it, with its middle held. A reconstruction may have been missed.", "The remaining notes are on the crystal's structure and ground state.", "The gap of a halide in r²SCAN is typically 25 to 35% too narrow, by our tests."], "caution": "Some of these results are doubtful; see the notes after them.", "structure": {"cell": {"a": 8.829}, "sites": [["Rb", "8c", 0.25, 0.25, 0.25], ["Na", "4a", 0, 0, 0], ["Y", "4b", 0.5, 0.5, 0.5], ["F", "24e", 0.2554, 0, 0]], "relaxed_in": "r²SCAN", "starting_structure": "a measured one from the Crystallography Open Database", "slab": {"atoms": 60, "thickness_A": 18.7, "surface_cell": {"a": 6.24, "b": 8.83, "gamma": 90.0}}}, "values": {"surface_energy_J_per_m2": 0.4, "ionisation_energy_eV": 8.77, "electron_affinity_eV": 1.17, "ionisation_energy_hse06_eV": 9.85, "electron_affinity_hse06_eV": 1.01, "gap_at_face_eV": 6.68, "filled_surface_states_above_valence_top_eV": 0.66, "empty_surface_states_below_conduction_bottom_eV": 0.26, "tensile_surface_stress_averaged_over_directions_N_per_m": -0.3, "outer_atoms_move_out_from_slab_middle_A": {"F": -0.22}}, "ground_state": {"method": "r²SCAN", "program": "dft", "energy_above_hull_meV_per_atom": 3, "magnetic_order": "none"}, "notes_on_the_results": {"notes": ["The lowest of the face's empty states lies only 1.43 eV under the vacuum level, and so may reach well outside the face.", "The gap is wider than any in our tests, so the band edges may be off by more than in those."]}, "run_times": {"this_property": ["The learned potential PET-OMat, first guess at the structure, which DFT may not use (10 atoms): 12 s on 4 vCPUs (Intel Xeon).", "The learned potential PET-OMat, screening and relaxations of candidate slabs, 3 runs (at most 128 atoms): from 76 s (1 face) to 4.3 min (8 faces) on 16 vCPUs, summing to 9.6 min.", "r²SCAN relaxation in a fixed cell, 5 runs (cell with vacuum): from 17 s (30 atoms, 9 k-points, 5 steps) to 87 s (80 atoms, 6 k-points, 7 steps) on 16 vCPUs (Intel Xeon), summing to 3.5 min.", "r²SCAN single point, 3 runs (cell with vacuum): from 16 s (30 atoms, 4 k-points) to 42 s (30 atoms, 16 k-points) on 4 vCPUs (Intel Xeon), summing to 99 s.", "r²SCAN single point, 5 runs (cell with vacuum): from 19 s (60 atoms, 4 k-points) to 56 s (80 atoms, 8 k-points) on 16 vCPUs (Intel Xeon), summing to 3.4 min.", "r²SCAN single point, 4 runs: from 5 s (10 atoms, 96 k-points) to 47 s (40 atoms, 12 k-points, cell with vacuum) on 4 vCPUs, summing to 69 s.", "r²SCAN single point with band energies, 3 runs (cell with vacuum): from 41 s (50 atoms, 16 k-points, bands at 16 k-points) to 2.3 min (80 atoms, 8 k-points, bands at 14 k-points) on 16 vCPUs (Intel Xeon), summing to 4.2 min.", "r²SCAN single point with band energies, 2 runs (10 atoms, bands at 1 k-point): 5 s (3×3×3 k-mesh) and 5 s (4×4×4 k-mesh) on 4 vCPUs (Intel Xeon).", "HSE06 single point (10 atoms, 3×3×3 k-mesh): 10 s on 16 vCPUs (Intel Xeon).", "HSE06 single point, 3 runs (4 k-points, cell with vacuum): from 33 s (30 atoms) to 1.7 min (60 atoms) on 16 vCPUs (Intel Xeon), summing to 3.2 min.", "r²SCAN relaxation in a fixed cell (40 atoms, 6 k-points, cell with vacuum, 5 steps): 57 s on 4 vCPUs (Intel Xeon 6975P-C).", "Together these used 6.6 vCPU-hours.", "These runs were for 3 cuts of its faces together."]}}